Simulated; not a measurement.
{"fragment": "Zr(MeCp)(CH3)", "formula": "ZrC7H10", "abbreviations": {"MeCp": "methylcyclopentadienyl, C6H7"}, "face": "D0₂₃-ZrAl₃(110)", "about": "Part of a network of reactions for the thermal atomic layer deposition of ZrAl3 on itself. The slab was cut from the crystal at rev-vdW-DF2's lattice (a = 4.007, c = 17.296 Å), and is 8.6 Å thick, with its lowest 57% of atoms held and Al outermost. In rev-vdW-DF2 it had the lowest surface energy of 26 endings of 5 low-index faces that aren't polar, each in its smallest cell, at chemical potentials midway between those of the film's equilibria with its two neighbouring solids. In rev-vdW-DF2's tests of this slab with Cl, CO and an adatom, a finer k-mesh than the energies' moved an energy of adsorption by up to 0.03 eV (1.9%), a wider cell (where the site was the same) by 0.01 eV (0.7%), and more held layers by 0.05 eV (3.6%), where the percentages are of those energies' mean size. The film is taken to be this form of the crystal, though it may grow in another, or be amorphous.", "method": "Plane-wave PAW DFT. rev-vdW-DF2 made the structures and vibrations, from starts that learned potentials proposed, and r²SCAN+rVV10, optB88-vdW and RPBE are single points on those structures. optB88-vdW is close kin to rev-vdW-DF2, so their agreement shows little, and RPBE has no dispersion, so it binds large fragments too weakly. A star marks what is adsorbed. Each fragment is alone in its cell on a clean face, where a film that grows is crowded and rough. Energies are electronic, with no zero-point energy unless they say so. The slab is Al66Zr18, with its lowest 48 atoms held, in a cell of 1.47 nm² by 27.5 Å, with a dipole correction. Its k-mesh is 2×2 shifted for structures and 3×3 shifted for energies, which are extrapolated from a Gaussian smearing of 0.2 eV. Each energy had a search for lower electronic states. rev-vdW-DF2's also tested for a magnet, and the other methods have spin only where it found one. Free molecules and solids were relaxed in rev-vdW-DF2 too, in cells and meshes of their own, and each method has one cutoff for them and the slab. Atoms count as bonded within 1.22 times the sum of their covalent radii plus 0.1 Å, and hollows of different stacking aren't told apart. Wavenumbers are with the slab held still, so by the reduced mass the stretch of a bond to one of its atoms is too low, by up to about half where that atom is much the lighter.", "search": "The learned potential PET-MAD relaxed 112 starts, which were made by docking it at random sites. It then tried 96 changes to the lowest. Another learned potential relaxed 144 more starts. DFT relaxed 5 of the proposed structures.", "known_errors": ["Against 9 binding energies of H, O and small molecules on Ru, Rh and Ir, derived from measurements, the mean absolute error was 0.33 eV (29% of the mean size) in rev-vdW-DF2, 0.49 (43%) in r²SCAN+rVV10, 0.33 (29%) in optB88-vdW and 0.29 (25%) in RPBE. In rev-vdW-DF2, all of them were too strong. RPBE's error is mostly that of NH₃ and two alkanes, which it binds too weakly or not at all. In rev-vdW-DF2, 7 differences between them of over 0.2 eV (0.61 on average) were 25% off, and 100% had the right sign. So rev-vdW-DF2 missed our pass mark (0.2 eV and 25%, with differences under 50% off and 85% right in sign). Trends between faces are barely tested. No measured case had a halogen, a precursor or a large ligand, or was on Mo or a compound.", "In all 26 whole reactions that were checked against tabulated enthalpies (of metal halides, carbonyls and RuO₄), all four methods put the way from the gaseous precursor to the film too far uphill, by a mean 1.6 to 1.9 eV a molecule (47% to 57% of the mean size). Their spread doesn't show this error, and how it's shared among the steps is unknown.", "A random 75 early fragments were searched again, about three times as hard and from another seed. In rev-vdW-DF2 that found a state over 0.1 eV lower (3% of a mean formation energy) in 6 of them, by at most 0.8 eV. The larger ones among them had had about 50 to 65 starts on PET-MAD, where later ones have 112."], "first_starts_that_became_something_else_on_PET-MAD": {"ZrH(cyclo[C(CH3)CHCCHCH])(CH3)*": 3, "ZrH(cyclo[C(CH3)CCHCHCH])(CH3)*": 1}, "formation_energy_eV": {"reaction": "Zr(solid) + 7 CH4(g) → Zr(MeCp)(CH3)* + 9 H2(g)", "rev-vdW-DF2": 4.25, "r²SCAN+rVV10": 4.79, "optB88-vdW": 4.2, "RPBE": 6.0, "range": "1.80 eV, 37% of their mean size (0.59 eV without RPBE)", "signs": "agree"}, "in_rev-vdW-DF2": {"bonded": "Zr to 5 Al; C to 1 Al", "bonds_to_the_slab_Å": {"Zr1–Al(s)": [2.83, 2.87, 2.88, 2.98, 3.06], "C2–Al(s)": [2.16]}, "own_bonds_Å": {"Zr1–C2": 2.45, "Zr1–C10": 2.54, "C6–C10": 1.5, "Zr1–C11": 2.5, "C10–C11": 1.42, "Zr1–C13": 2.52, "C11–C13": 1.43, "Zr1–C15": 2.55, "C13–C15": 1.41, "Zr1–C17": 2.56, "C10–C17": 1.43, "C15–C17": 1.43}, "bader_charge_e": 0.02, "bader_charges_e": {"Zr1": 1.3, "C2": -0.74, "C6": 0.04, "C10": -0.12, "C11": -0.16, "C13": -0.15, "C15": -0.14, "C17": -0.21}, "work_function_eV": {"clean": 4.21, "with_it": 3.73}, "largest_move_of_a_slab_atom_Å": 0.32, "wavenumbers_cm-1": "48 63 73 102 105 119 151 167 195 261 295 305 318 327 331 357 514 580 593 600 620 769 792 831 839 870 923 964 1011 1013 1033 1063 1173 1213 1224 1334 1364 1365 1386 1387 1390 1430 1443 1469 2865 2912 2923 2978 3001 3011 3070 3120 3132 3144", "poses_and_their_eV_above_it_on_the_structures_mesh": [["Zr to 5 Al; C to 1 Al", 0.0], ["Zr to 5 Al; C to 1 Al", 0.02], ["Zr to 4 Al and 1 Zr; C to 1 Al", 0.46]], "structure_Å": "Zr1 0.00 0.00 1.38; C2 -0.15 2.29 2.25; H3 0.88 2.21 2.64; H4 -0.88 2.00 3.02; H5 -0.30 3.38 2.13; C6 2.57 -1.53 3.43; H7 3.08 -0.56 3.55; H8 2.76 -2.12 4.34; H9 3.03 -2.06 2.58; C10 1.10 -1.36 3.23; C11 0.26 -0.38 3.84; H12 0.60 0.45 4.44; C13 -1.10 -0.69 3.53; H14 -1.98 -0.13 3.85; C15 -1.12 -1.85 2.74; H16 -2.00 -2.34 2.33; C17 0.23 -2.27 2.54; H18 0.56 -3.22 2.11; Al(s) -0.04 0.07 -1.44; Al(s) -2.54 0.45 0.10; Al(s) -0.52 2.53 0.13; Al(s) 0.56 -2.48 -0.32; Al(s) 2.50 -0.47 -0.17"}, "run_times": ["a search for a fragment's poses with the learned potential PET-MAD (102 atoms): 744 s on 16 vCPUs (AMD EPYC).", "relaxations with a learned potential, and not DFT (102 atoms): 36 s on one shared H100.", "rev-vdW-DF2 relaxation of a slab, 6 runs (84 to 102 atoms): 34 to 327 s each on 16 vCPUs (AMD EPYC, Intel Xeon).", "rev-vdW-DF2 single point on a slab, with a search for lower electronic states, 3 runs (84 to 102 atoms): 20 to 483 s each on 16 vCPUs (AMD EPYC).", "r²SCAN+rVV10 single point on a slab, with a search for lower electronic states, 2 runs (84 to 102 atoms): 112 to 139 s each on 16 vCPUs (AMD EPYC).", "optB88-vdW single point on a slab, with a search for lower electronic states, 2 runs (84 to 102 atoms): 53 to 71 s each on 16 vCPUs (AMD EPYC).", "RPBE single point on a slab, with a search for lower electronic states, 2 runs (84 to 102 atoms): 30 to 65 s each on 16 vCPUs (AMD EPYC, Intel Xeon).", "rev-vdW-DF2 force constants of an adsorbate by finite differences in the DFT code, 3 runs (102 atoms): 658 to 1,527 s each on 16 vCPUs (Intel Xeon)."]}